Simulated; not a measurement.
{"formula": "Mg5Zn4", "space_group": "C2/m", "property": "plasma frequency and Fermi velocity", "method": {"name": "r²SCAN", "program": "The DFT code and BoltzTraP2 26.3.1", "known_error": "In our tests on 28 metals, its plasma frequencies missed the measured ones by 13% in the median and were mostly too high, most of all in the magnets Fe and FeSn, at 1.7 and 2.6 times the measured."}, "notes": ["BoltzTraP2 interpolated the bands from 2426 irreducible k-points. The sums over the Fermi surface are at 300 K, without spin–orbit coupling. The plasma frequency is Drude's, unscreened. All electrons are taken to have one mean free path λ, which isn't calculated. Correlations that make electrons heavier are left out."], "structure": {"cell": {"a": 9.726, "b": 4.378, "c": 8.739, "beta": 112.47}, "sites": [["Mg", "2a", 0, 0, 0], ["Mg", "4i", 0.1052, 0, 0.3968], ["Mg", "4i", 0.2368, 0, 0.8259], ["Zn", "4i", 0.3806, 0, 0.3815], ["Zn", "4i", 0.4611, 0, 0.1486]], "relaxed_in": "r²SCAN", "starting_structure": "a calculated one from the Alexandria database"}, "values": {"plasma_frequency_eV": 6.53, "rms_fermi_velocity_1e5_m_per_s": 9.75, "resistivity_times_mean_free_path_1e-16_ohm_m2": 11.9, "lowest_plasma_frequency_eV": 5.43, "highest_plasma_frequency_eV": 7.14, "resistivity_times_mean_free_path_along_best_axis_1e-16_ohm_m2": 10.5, "resistivity_times_mean_free_path_along_worst_axis_1e-16_ohm_m2": 16.2}, "ground_state": {"method": "r²SCAN", "program": "dft", "energy_above_hull_meV_per_atom": 76, "magnetic_order": "none"}, "notes_on_the_results": {"notes": ["The plasma frequency is 7.14 eV at 5° from the normal to the ab plane, 6.90 along b and 5.43 at 5° from a, with a root mean square of 6.53. On their own k-mesh, these sums have 0.33 states per eV and atom at the Fermi level.", "The resistivity times λ is 16.2 × 10⁻¹⁶ Ω m² at 4° from a and 10.5 across that direction, with a harmonic mean of 11.9."]}, "run_times": {"this_property": ["r²SCAN single point with band energies, 8 runs (9 atoms, 288 k-points): from 8 s (bands at 134 k-points) to 22 s (bands at 1,213 k-points) on 16 vCPUs (AMD EPYC), summing to 2.1 min.", "BoltzTraP2, band interpolation and Boltzmann transport, 4 runs (9 atoms, 7 bands): from 15 s (357 irreducible k-points) to 47 s (2,426 irreducible k-points) on 4 vCPUs (AMD EPYC), summing to 96 s.", "Together these used 40 vCPU-minutes."]}}